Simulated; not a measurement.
{"formula": "Na6CoSe4", "space_group": "P6_3mc", "property": "refractive index and optical absorption", "method": {"name": "r²SCAN by independent particles, moved to HSE06's gap, without excitons, local fields, phonons or spin–orbit coupling", "program": "dft", "known_error": "We have no test on magnets, and in our tests on 54 other crystals with direct gaps over 1.2 eV, it missed the refractive index measured below the gap by 3% on average."}, "notes": ["In a magnet one shift for all transitions is crude, and those within an ion's own shell, which colour many such crystals, are missing.", "HSE06 can open a false gap in a magnetic chalcogenide, pnictide or intermetallic compound of V, Cr, Fe, Co or Ni that is really a metal, or make a real gap far too wide: in one of our tests three times the measured one.", "The onsets share the error of HSE06's gap. In our tests on 44 magnetic insulators of 3d metals, HSE06 missed the measured gap, mostly an edge of absorption, by 0.7 eV on average, and was usually too wide.", "The remaining notes are on the crystal's structure and ground state.", "r²SCAN can choose the wrong magnetic order, or give one to a crystal that really has none."], "caution": "The crystal's structure or ground state is in some doubt; see the notes after the results.", "values": {"refractive_index_at_long_wavelengths": 2.0, "electronic_permittivity": 4.01, "refractive_index_at_589_nm": 2.11, "birefringence_at_long_wavelengths": 0.004, "birefringence_at_589_nm": 0.001, "abbe_number": 9.8, "onset_of_direct_absorption_at_1_per_μm_eV": 2.85, "onset_above_band_gap_eV": 0.01, "onset_of_direct_absorption_at_10_per_μm_eV": 3.02, "direct_absorption_at_589_nm_per_μm": 0, "efficiency_of_an_ideal_solar_cell_0.5_μm_thick_by_direct_absorption_percent": 6.3}, "structure": {"cell": {"a": 9.256, "c": 7.134}, "sites": [["Na", "6c", 0.1482, 0.8518, 0], ["Na", "6c", 0.471, 0.529, 0.3265], ["Co", "2b", "1/3", "2/3", 0.71], ["Se", "2b", "1/3", "2/3", 0.0527], ["Se", "6c", 0.1884, 0.8116, 0.6021]], "relaxed_in": "r²SCAN", "starting_structure": "a calculated one from the Materials Project"}, "ground_state": {"method": "r²SCAN", "program": "dft", "energy_above_hull_meV_per_atom": 0, "magnetic_order": "antiferromagnetic"}, "notes_on_the_results": {"notes": ["Every transition is moved up by 1.10 eV, which makes the least direct gap 2.85 eV, as in HSE06. That is also its band gap, to within 0.02 eV.", "The transition across r²SCAN's least direct gap, at M, is weak: its Kane energy 2|p|²/m is 0.04 eV, as a mean over polarisations (0.07 across c and 0.00 along c). The first transition at that point whose mean Kane energy is 1 eV or more lies 2.15 eV higher.", "The polarisations' onsets lie close together: their spread, from where one reaches 1 per μm to where all do, is 0.01 eV.", "Up to 10 eV, the mean ε₂, smoothed by 0.1 eV, has peaks of 1.3 at 3.0 eV, 6.8 at 6.5 eV and 5.6 at 8.5 eV.", "Sunlight (AM1.5G) offers 2.9 mA/cm² above the band gap of 2.83 eV, of which a film 500 nm thick on a mirror, with no reflection at its front, absorbs 2.7. With only the radiative loss of a perfect absorber with that gap, a film's efficiency would be 6.3%.", "The remaining notes are on the crystal's structure and ground state.", "Without a U, the gap in r²SCAN of a compound with moments on an open d shell can be several times too narrow."]}, "run_times": {"this_property": ["HSE06 single point with band energies (22 atoms, 3×3×3 k-mesh, bands at 6 k-points, spin-polarised): 2.0 min on 32 vCPUs (AMD EPYC).", "r²SCAN single point with independent-particle optics (22 atoms, 96 k-points, 242 bands, k·p interpolation between the k-points, spin-polarised): 84 s on 16 vCPUs (AMD EPYC).", "r²SCAN single point with independent-particle optics (22 atoms, 96 k-points, 1 k-point for the optics, 48 empty bands, spin-polarised): 89 s on 16 vCPUs (AMD EPYC).", "Together these used 1.8 vCPU-hours."]}}